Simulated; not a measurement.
{"material": "amorphous SiO₂/largely crystalline HfO₂ with an oxide layer of 50% Mo and 50% Zr", "family": "dipole layers between amorphous silica and largely crystalline hafnia", "design": {"dopant": "Zr", "codopant": "Mo", "share": 50}, "added_cations_1e14_per_cm2": {"Mo": 3.63, "Zr": 3.63}, "method": "Learned potentials made this structure. NEP89 quenched the two films, and PET-MAD relaxed them, and then, with every mass set to 25 u, melted the middle of the stack at 5000 K, held it at 3200 K for 4.5 ps, cooled it to 1400 K in 9 ps and then to 100 K, and relaxed it. r²SCAN at 500 eV (PAW, Γ point, dipole correction) then relaxed it for up to 12 steps, towards 0.12 eV/Å. Atoms tagged 0 stayed where the potentials put them, and those tagged 2 moved as one body. The undoped stacks' and crystalline oxides' values were calculated beforehand in the DFT code, with the same PAW files. A threshold shift is the vacuum step of a blank, which is the same stack with a layer of HfO₂, less this stack's.", "check_against_measurements": "This method missed its check: for six elements, differences between mean shifts were 0.32 V off, where 0.25 was allowed and predicting no change gives 0.44. That supports a large change's direction, and not its size. The other quantities are unchecked. No measured shift was compared for Mo. No measured shift was compared for Zr.", "limits": "There is no silicon channel, gate metal or fixed charge, and the layer was put at the interface by hand. The potentials have no explicit long-range electrostatics. PET-MAD's energies favour large dipoles more than r²SCAN's do, so it probably exaggerates differences between layers. The slab's free faces can set its gap. The melt's height is fixed by an assumed volume for each oxide, which the added thickness mostly repeats.", "note": "This is one small glass. Its step scatters from glass to glass by 0.6 to 1.2 V, depending on the layer, so only the mean of many is a prediction. A state's shares are as the DFT code divides it among the atoms, and another division would give other shares.", "zero_of_the_shifts": "The blank only adds HfO₂ to HfO₂, which should shift nothing, yet its vacuum step lies 0.26 ± 0.05 V from that of the stack with no layer, for an unknown cause. So the zero of these shifts is unsure by about that much, and those from the blank were mostly more negative than the measured ones. This layer's mean shift is negative from the blank and positive from the stack with no layer, so the calculation doesn't show which way it moves a threshold.", "threshold_shift_of_all_cells_V": {"mean": -0.153, "standard_error": 0.071, "cells": 123, "mean_from_the_stack_with_no_layer": 0.115}, "r2SCAN": {"vacuum_step_hafnia_less_silica_eV": -0.539, "slab_gap_eV": 1.702, "highest_filled_state_shares": {"O": 0.95, "Si": 0.0, "Hf": 0.05, "Mo": 0.0, "Zr": 0.0}, "lowest_empty_state_shares": {"O": 0.37, "Si": 0.01, "Hf": 0.0, "Mo": 0.58, "Zr": 0.03}, "threshold_shift_V": -0.459, "largest_force_left_eV_per_angstrom": 0.076, "dopants": {"Mo": {"effective_coordination_number": 4.67, "oxygen_bond_angstrom": 1.83, "share_of_its_oxygens_on_Si": 0.16, "share_of_its_oxygens_on_Hf": 0.32}, "Zr": {"effective_coordination_number": 4.92, "oxygen_bond_angstrom": 2.053, "share_of_its_oxygens_on_Si": 0.29, "share_of_its_oxygens_on_Hf": 0.33}}, "Si_O_Si_bridges": 43, "oxygens_on_one_Si": 10, "O_O_bonds": 0}, "structure_from_the_learned_potentials": {"cell_angstrom": [10.5, 10.5, 30.0], "elements": "O O Si Si Si Si O Si O O O Si O O O O O O O O Si Si Si Si O O O O O O O Si O O O O O O Si O Si O O O Si Si Si Si O O Si Si Si O O O Si O O O O O O Si Si Si O O O O O O Hf O O O Hf O Hf O O Hf Hf O Hf O O O O Hf O Hf Hf O O O O O O O O O O O O O O O O Hf O O Hf Hf O Hf O O O O Hf Hf Hf O Hf Hf Hf Hf O O O O O O Hf O O O O Hf Hf O O Hf O O O O Mo Mo O O O O O O O Zr O Mo Zr O O O O Zr Zr O O Mo O O", "tags": "0100001111100111010100100100001000100110110110111110111110110001001100001121112222212221222111221122212121111112122221121212122112112221121121211111111111111111111111111111", "positions_angstrom": [[1.488, 1.186, 6.939], [3.206, 1.447, 9.746], [5.208, 3.607, 6.283], [2.001, 6.512, 8.504], [0.108, 1.765, 7.633], [2.524, 10.424, 6.713], [8.839, 2.899, 11.227], [9.151, 2.122, 14.562], [3.17, 3.171, 14.095], [1.714, 10.047, 10.666], [7.728, 1.511, 15.073], [10.142, 4.735, 7.933], [2.964, 9.984, 8.232], [9.164, 8.118, 10.124], [4.316, 9.726, 10.459], [6.364, 9.08, 13.565], [0.076, 7.246, 5.139], [8.162, 7.57, 12.5], [6.92, 10.474, 6.151], [3.124, 0.086, 12.801], [5.449, 0.636, 6.485], [6.545, 5.991, 6.424], [5.403, 5.704, 11.701], [3.738, 6.014, 6.148], [5.057, 3.62, 7.899], [6.818, 3.963, 9.882], [7.717, 6.801, 5.669], [5.443, 2.107, 5.806], [2.614, 6.814, 5.315], [1.752, 9.341, 5.781], [2.146, 6.985, 10.014], [5.653, 4.68, 8.962], [9.348, 0.839, 7.124], [1.266, 7.563, 7.508], [7.039, 9.392, 10.924], [9.539, 5.99, 7.113], [3.376, 6.123, 7.733], [2.792, 8.108, 12.147], [8.347, 4.18, 10.386], [9.103, 8.836, 6.254], [3.03, 9.606, 11.53], [0.5, 1.554, 9.157], [10.342, 3.314, 7.153], [9.464, 1.323, 13.174], [6.236, 2.064, 14.87], [9.23, 7.217, 6.068], [1.648, 1.131, 10.235], [6.774, 8.378, 12.152], [4.799, 5.302, 10.223], [9.108, 4.224, 8.997], [9.697, 1.567, 11.588], [4.172, 0.146, 9.11], [1.782, 6.97, 11.588], [7.856, 8.189, 18.857], [8.915, 5.564, 11.062], [0.248, 7.304, 11.947], [9.258, 7.102, 11.381], [7.96, 9.428, 8.348], [0.833, 1.813, 11.493], [9.153, 0.311, 10.628], [6.523, 4.466, 5.857], [3.907, 4.44, 5.72], [3.986, 0.092, 5.966], [8.356, 9.529, 9.963], [1.427, 7.761, 5.891], [8.323, 10.082, 6.922], [6.728, 5.006, 12.332], [4.339, 5.317, 12.873], [5.176, 6.732, 5.958], [1.083, 5.178, 8.544], [6.45, 5.825, 8.075], [5.37, 0.556, 8.105], [7.48, 1.642, 20.715], [5.818, 2.83, 20.985], [7.544, 4.232, 23.038], [5.228, 1.529, 16.058], [0.879, 1.933, 17.333], [9.188, 5.562, 21.192], [7.545, 8.013, 24.417], [0.55, 6.766, 22.836], [4.045, 4.238, 23.048], [5.795, 5.349, 23.322], [4.043, 8.016, 24.423], [5.616, 7.835, 20.056], [5.795, 0.105, 23.33], [0.545, 4.237, 23.048], [9.294, 1.467, 24.81], [5.918, 5.631, 21.201], [2.294, 1.472, 24.817], [4.044, 2.768, 24.441], [5.795, 1.469, 24.808], [0.573, 7.158, 20.736], [7.566, 6.91, 20.626], [0.606, 8.886, 19.466], [2.295, 9.164, 24.854], [2.295, 3.917, 24.861], [2.302, 2.813, 20.748], [2.612, 8.163, 20.594], [9.291, 3.912, 24.859], [0.548, 9.491, 23.038], [4.037, 1.519, 22.854], [9.249, 8.097, 20.939], [2.293, 6.722, 24.801], [4.061, 4.657, 19.949], [7.543, 1.514, 22.852], [7.642, 2.98, 19.147], [4.254, 10.069, 19.356], [7.335, 0.159, 19.228], [0.426, 3.112, 19.078], [5.963, 4.171, 19.39], [2.272, 3.624, 17.55], [4.033, 6.767, 22.837], [9.191, 9.667, 19.484], [0.547, 8.014, 24.422], [5.797, 9.16, 24.849], [2.295, 0.11, 23.335], [7.545, 9.487, 23.031], [0.992, 6.687, 16.493], [10.074, 0.791, 18.608], [4.043, 9.492, 23.038], [4.067, 6.558, 20.694], [0.544, 2.767, 24.442], [4.172, 1.52, 20.742], [9.296, 6.717, 24.79], [0.547, 1.676, 20.612], [9.295, 5.348, 23.322], [2.294, 5.354, 23.326], [4.11, 2.853, 17.153], [5.784, 0.368, 21.284], [5.798, 3.914, 24.86], [7.568, 5.506, 19.184], [2.289, 0.264, 21.164], [5.793, 6.72, 24.788], [0.546, 1.519, 22.855], [7.545, 2.765, 24.438], [1.922, 0.806, 18.833], [9.316, 0.302, 21.155], [9.293, 9.158, 24.847], [9.349, 2.822, 20.992], [9.239, 4.287, 19.561], [9.296, 0.104, 23.331], [4.208, 9.311, 15.105], [7.543, 6.761, 22.834], [2.078, 4.436, 19.483], [8.985, 6.267, 15.112], [4.577, 2.188, 18.875], [2.57, 1.414, 16.172], [8.908, 3.732, 14.31], [2.843, 4.852, 13.846], [10.386, 5.465, 15.843], [3.012, 6.356, 18.693], [0.403, 5.708, 19.352], [5.262, 4.37, 17.506], [9.817, 4.444, 17.144], [6.239, 6.804, 14.934], [6.232, 3.691, 14.909], [2.524, 8.924, 17.692], [3.116, 7.114, 16.989], [5.649, 7.305, 11.697], [5.843, 8.516, 15.301], [7.398, 5.08, 14.203], [1.947, 5.515, 12.318], [3.31, 5.828, 15.261], [5.389, 1.463, 13.637], [6.904, 9.374, 16.375], [3.703, 0.808, 14.535], [6.11, 9.132, 18.587], [2.169, 5.711, 21.232], [5.016, 7.886, 17.102], [2.463, 9.63, 19.356], [1.025, 4.686, 14.664], [10.266, 1.892, 15.706]]}, "structure_after_r2SCAN": {"cell_angstrom": [10.5, 10.5, 30.0], "elements": "O O Si Si Si Si O Si O O O Si O O O O O O O O Si Si Si Si O O O O O O O Si O O O O O O Si O Si O O O Si Si Si Si O O Si Si Si O O O Si O O O O O O Si Si Si O O O O O O Hf O O O Hf O Hf O O Hf Hf O Hf O O O O Hf O Hf Hf O O O O O O O O O O O O O O O O Hf O O Hf Hf O Hf O O O O Hf Hf Hf O Hf Hf Hf Hf O O O O O O Hf O O O O Hf Hf O O Hf O O O O Mo Mo O O O O O O O Zr O Mo Zr O O O O Zr Zr O O Mo O O", "tags": "0100001111100111010100100100001000100110110110111110111110110001001100001121112222212221222111221122212121111112122221121212122112112221121121211111111111111111111111111111", "positions_angstrom": [[1.488, 1.186, 6.939], [3.205, 1.424, 9.767], [5.208, 3.607, 6.283], [2.001, 6.512, 8.504], [0.108, 1.765, 7.633], [2.524, 10.424, 6.713], [8.844, 2.868, 11.165], [9.071, 2.086, 14.494], [3.159, 3.054, 14.054], [1.674, 9.988, 10.575], [7.644, 1.461, 14.953], [10.142, 4.735, 7.933], [2.964, 9.984, 8.232], [9.149, 8.076, 10.106], [4.298, 9.676, 10.425], [6.318, 9.052, 13.522], [0.076, 7.246, 5.139], [8.13, 7.557, 12.463], [6.92, 10.474, 6.151], [3.021, 0.063, 12.682], [5.449, 0.636, 6.485], [6.545, 5.991, 6.424], [5.358, 5.688, 11.677], [3.738, 6.014, 6.148], [5.057, 3.62, 7.899], [6.813, 3.948, 9.866], [7.717, 6.801, 5.669], [5.443, 2.107, 5.806], [2.614, 6.814, 5.315], [1.752, 9.341, 5.781], [2.12, 7.006, 10.001], [5.653, 4.68, 8.962], [9.348, 0.839, 7.124], [1.266, 7.563, 7.508], [7.025, 9.366, 10.894], [9.539, 5.99, 7.113], [3.376, 6.123, 7.733], [2.766, 8.067, 12.13], [8.339, 4.172, 10.374], [9.103, 8.836, 6.254], [2.984, 9.542, 11.454], [0.502, 1.572, 9.157], [10.342, 3.314, 7.153], [9.407, 1.298, 13.111], [6.151, 1.982, 14.711], [9.23, 7.217, 6.068], [1.64, 1.092, 10.224], [6.741, 8.355, 12.121], [4.775, 5.3, 10.191], [9.082, 4.251, 8.977], [9.687, 1.535, 11.542], [4.172, 0.146, 9.11], [1.754, 6.93, 11.573], [7.718, 8.01, 18.698], [8.932, 5.53, 11.076], [0.23, 7.285, 11.957], [9.244, 7.076, 11.378], [7.96, 9.428, 8.348], [0.827, 1.754, 11.49], [9.158, 0.274, 10.591], [6.523, 4.466, 5.857], [3.907, 4.44, 5.72], [3.986, 0.092, 5.966], [8.352, 9.494, 9.952], [1.427, 7.761, 5.891], [8.323, 10.082, 6.922], [6.71, 5.002, 12.259], [4.302, 5.234, 12.813], [5.176, 6.732, 5.958], [1.083, 5.178, 8.544], [6.45, 5.825, 8.075], [5.37, 0.556, 8.105], [7.353, 1.458, 20.542], [5.676, 2.638, 20.818], [7.417, 4.022, 22.854], [5.147, 1.442, 15.894], [0.808, 1.736, 17.218], [9.073, 5.37, 21.007], [7.418, 7.803, 24.233], [0.422, 6.556, 22.652], [3.917, 4.028, 22.864], [5.668, 5.138, 23.138], [3.915, 7.806, 24.239], [5.496, 7.647, 19.913], [5.668, -0.106, 23.146], [0.417, 4.027, 22.864], [9.167, 1.257, 24.626], [5.799, 5.427, 21.009], [2.166, 1.262, 24.634], [3.917, 2.558, 24.257], [5.667, 1.259, 24.624], [0.443, 6.955, 20.572], [7.442, 6.722, 20.449], [0.489, 8.668, 19.286], [2.167, 8.954, 24.67], [2.167, 3.706, 24.677], [2.179, 2.626, 20.584], [2.498, 7.993, 20.469], [9.164, 3.702, 24.675], [0.42, 9.281, 22.854], [3.91, 1.309, 22.671], [9.127, 7.904, 20.763], [2.166, 6.512, 24.617], [3.93, 4.49, 19.757], [7.416, 1.304, 22.668], [7.506, 2.796, 18.984], [4.109, 9.832, 19.15], [7.241, -0.008, 19.059], [0.305, 2.922, 18.905], [5.84, 4.0, 19.231], [2.156, 3.471, 17.389], [3.905, 6.557, 22.653], [9.075, 9.471, 19.303], [0.419, 7.804, 24.238], [5.669, 8.95, 24.665], [2.167, -0.1, 23.151], [7.417, 9.277, 22.847], [0.881, 6.465, 16.317], [9.984, 0.575, 18.422], [3.916, 9.281, 22.854], [3.95, 6.381, 20.532], [0.417, 2.557, 24.258], [4.044, 1.345, 20.569], [9.168, 6.507, 24.606], [0.422, 1.48, 20.451], [9.167, 5.138, 23.138], [2.167, 5.144, 23.142], [4.0, 2.725, 16.999], [5.64, 0.157, 21.072], [5.67, 3.704, 24.676], [7.455, 5.326, 19.001], [2.148, 0.05, 20.997], [5.665, 6.51, 24.604], [0.419, 1.309, 22.671], [7.417, 2.555, 24.254], [1.831, 0.646, 18.722], [9.208, 0.103, 20.969], [9.166, 8.947, 24.664], [9.223, 2.629, 20.808], [9.111, 4.098, 19.38], [9.169, -0.106, 23.147], [4.117, 9.245, 14.958], [7.416, 6.551, 22.65], [1.949, 4.257, 19.326], [8.907, 6.214, 14.978], [4.462, 2.01, 18.697], [2.491, 1.253, 16.048], [8.872, 3.716, 14.308], [2.774, 4.727, 13.757], [10.251, 5.276, 15.656], [2.873, 6.233, 18.547], [0.278, 5.521, 19.174], [5.156, 4.237, 17.34], [9.65, 4.342, 16.998], [6.149, 6.73, 14.828], [6.138, 3.607, 14.744], [2.342, 8.792, 17.503], [2.967, 7.008, 16.857], [5.605, 7.289, 11.676], [5.729, 8.449, 15.224], [7.277, 5.055, 14.157], [1.924, 5.448, 12.213], [3.214, 5.733, 15.14], [5.328, 1.368, 13.473], [6.765, 9.324, 16.308], [3.632, 0.744, 14.408], [5.981, 8.986, 18.468], [2.041, 5.528, 21.047], [4.883, 7.78, 16.958], [2.316, 9.432, 19.224], [0.971, 4.543, 14.475], [10.179, 1.804, 15.614]]}, "run_times": ["melt and quench of 2 cells with the learned potential PET-MAD, 64 runs (172 atoms): 2,144 to 6,633 s each on 4 vCPUs (AMD EPYC, Intel Xeon).", "r²SCAN relaxation, 127 runs (172 atoms): 118 to 975 s each on 16 vCPUs (AMD EPYC, Intel Xeon).", "HSE06 single point, 4 runs (172 atoms): 532 to 841 s each on 16 vCPUs (AMD EPYC)."]}